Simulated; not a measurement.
{"material": "amorphous SiO₂/largely crystalline HfO₂ with an oxide layer of 50% Sn and 50% Sr", "family": "dipole layers between amorphous silica and largely crystalline hafnia", "design": {"dopant": "Sr", "codopant": "Sn", "share": 50}, "added_cations_1e14_per_cm2": {"Sn": 3.63, "Sr": 3.63}, "method": "Learned potentials made this structure. NEP89 quenched the two films, and PET-MAD relaxed them, and then, with every mass set to 25 u, melted the middle of the stack at 5000 K, held it at 3200 K for 4.5 ps, cooled it to 1400 K in 9 ps and then to 100 K, and relaxed it. r²SCAN at 500 eV (PAW, Γ point, dipole correction) then relaxed it for up to 12 steps, towards 0.12 eV/Å. Atoms tagged 0 stayed where the potentials put them, and those tagged 2 moved as one body. The undoped stacks' and crystalline oxides' values were calculated beforehand in the DFT code, with the same PAW files. A threshold shift is the vacuum step of a blank, which is the same stack with a layer of HfO₂, less this stack's.", "check_against_measurements": "This method missed its check: for six elements, differences between mean shifts were 0.32 V off, where 0.25 was allowed and predicting no change gives 0.44. That supports a large change's direction, and not its size. The other quantities are unchecked. No measured shift was compared for Sn. Measured with Sr alone, in other stacks: the most negative of five caps of unknown dose (Kirsch et al., Applied Physics Letters, 2008), whose shifts were 0.25 to 0.6 V in size (Sivasubramani et al., VLSI Symposium 2007).", "limits": "There is no silicon channel, gate metal or fixed charge, and the layer was put at the interface by hand. The potentials have no explicit long-range electrostatics. PET-MAD's energies favour large dipoles more than r²SCAN's do, so it probably exaggerates differences between layers. The slab's free faces can set its gap. The melt's height is fixed by an assumed volume for each oxide, which the added thickness mostly repeats.", "note": "This is one small glass. Its step scatters from glass to glass by 0.6 to 1.2 V, depending on the layer, so only the mean of many is a prediction. A state's shares are as the DFT code divides it among the atoms, and another division would give other shares.", "zero_of_the_shifts": "The blank only adds HfO₂ to HfO₂, which should shift nothing, yet its vacuum step lies 0.26 ± 0.05 V from that of the stack with no layer, for an unknown cause. So the zero of these shifts is unsure by about that much, and those from the blank were mostly more negative than the measured ones.", "threshold_shift_of_all_cells_V": {"mean": -0.624, "standard_error": 0.077, "cells": 123, "mean_from_the_stack_with_no_layer": -0.378}, "r2SCAN": {"vacuum_step_hafnia_less_silica_eV": -0.312, "slab_gap_eV": 2.776, "highest_filled_state_shares": {"Si": 0.01, "O": 0.95, "Hf": 0.01, "Sn": 0.0, "Sr": 0.02}, "lowest_empty_state_shares": {"Si": 0.06, "O": 0.56, "Hf": 0.0, "Sn": 0.37, "Sr": 0.01}, "threshold_shift_V": -1.663, "largest_force_left_eV_per_angstrom": 0.083, "dopants": {"Sn": {"effective_coordination_number": 4.46, "oxygen_bond_angstrom": 1.984, "share_of_its_oxygens_on_Si": 0.56, "share_of_its_oxygens_on_Hf": 0.44}, "Sr": {"effective_coordination_number": 5.38, "oxygen_bond_angstrom": 2.527, "share_of_its_oxygens_on_Si": 0.57, "share_of_its_oxygens_on_Hf": 0.48}}, "Si_O_Si_bridges": 40, "oxygens_on_one_Si": 16, "O_O_bonds": 0}, "structure_from_the_learned_potentials": {"cell_angstrom": [10.5, 10.5, 29.0], "elements": "Si Si O O O Si O Si Si O O Si O O Si O O O O O O Si O O Si Si Si Si O O O Si O O O O Si O Si O O O O O Si O O O Si O O Si O Si O O Si O O O Si O Si O O O O O Si O Si O O O O Hf O Hf O Hf O O Hf O Hf Hf O O Hf O O O Hf O Hf O Hf O O O Hf O Hf O Hf Hf O Hf O O O O O O O O O O O O Hf O O O O Hf Hf O O Hf O O O Hf Hf Hf O Hf O O Hf O O O O Sn O O Sn O O O O O Sn Sn O O Sr O Sr Sr Sr O", "tags": "01101100010001111011011010111101100111011111110010010011101000001100010021211111222212222112121221111122111221211121212122121212122221222111221111111111111111111111", "positions_angstrom": [[5.265, 9.789, 6.124], [7.521, 5.796, 9.151], [8.939, 7.977, 16.479], [4.364, 3.748, 6.528], [8.597, 5.338, 10.297], [0.874, 7.163, 11.814], [2.082, 4.79, 7.179], [4.171, 7.804, 8.137], [0.012, 1.104, 6.85], [5.158, 0.915, 11.442], [4.382, 6.175, 7.856], [0.307, 8.926, 5.859], [2.952, 1.602, 7.333], [8.633, 10.355, 11.422], [8.973, 8.73, 11.301], [5.367, 2.928, 16.108], [8.977, 5.294, 16.745], [5.263, 8.869, 7.501], [0.113, 4.048, 11.395], [7.916, 7.922, 12.186], [6.665, 4.502, 8.649], [5.624, 8.001, 10.438], [1.788, 2.935, 9.05], [0.81, 10.486, 5.962], [2.913, 0.952, 14.28], [8.231, 9.89, 6.096], [3.799, 7.036, 12.575], [8.018, 6.58, 16.491], [3.318, 2.528, 14.502], [2.887, 0.566, 12.689], [0.596, 0.721, 8.349], [4.48, 3.967, 12.033], [0.937, 3.822, 13.985], [3.448, 6.298, 5.488], [4.139, 8.991, 5.197], [6.391, 9.326, 10.026], [3.564, 1.246, 11.38], [7.44, 2.218, 9.921], [2.056, 1.378, 8.666], [2.36, 7.631, 16.582], [9.117, 8.3, 9.705], [2.419, 7.603, 11.992], [6.451, 6.709, 9.95], [5.15, 7.8, 11.981], [10.21, 5.02, 10.17], [3.394, 2.865, 11.601], [1.498, 8.148, 5.068], [10.365, 4.466, 8.655], [10.42, 4.538, 12.96], [6.758, 9.815, 5.437], [2.825, 8.132, 7.278], [6.234, 3.224, 9.51], [8.307, 6.558, 7.948], [2.994, 7.885, 5.671], [4.164, 8.007, 9.708], [2.847, 0.773, 9.973], [4.437, 3.638, 14.977], [8.932, 0.849, 6.487], [10.498, 8.512, 11.861], [9.318, 9.075, 5.17], [3.603, 5.219, 6.748], [0.397, 2.699, 6.74], [4.455, 2.186, 7.135], [5.073, 0.924, 6.298], [5.652, 3.878, 10.9], [0.605, 6.37, 10.401], [5.297, 2.321, 8.534], [10.45, 8.149, 7.277], [1.056, 3.74, 7.849], [3.905, 5.483, 12.085], [9.045, 8.014, 8.107], [8.076, 9.159, 7.529], [2.122, 5.59, 23.872], [2.284, 6.951, 19.793], [9.118, 5.589, 23.869], [9.14, 8.318, 18.636], [5.72, 6.936, 20.096], [3.974, 5.719, 19.782], [0.306, 7.143, 18.288], [7.314, 0.527, 19.741], [9.111, 2.78, 23.928], [2.117, 0.339, 23.878], [0.369, 1.631, 23.506], [0.373, 0.377, 21.923], [9.225, 3.378, 18.085], [9.124, 9.468, 22.409], [9.123, 0.34, 23.88], [0.368, 3.104, 22.12], [3.87, 6.879, 23.505], [4.453, 6.648, 18.025], [7.311, 4.067, 18.397], [5.62, 8.029, 23.932], [7.373, 5.632, 19.812], [5.615, 0.339, 23.865], [1.977, 8.41, 18.432], [7.378, 0.372, 21.922], [2.121, 4.217, 22.401], [2.086, 4.48, 20.273], [2.238, 1.687, 19.927], [5.228, 3.814, 13.49], [5.577, 3.018, 18.535], [5.644, 4.406, 20.265], [9.115, 4.214, 22.403], [7.356, 5.626, 21.922], [0.367, 5.829, 19.858], [3.862, 0.419, 19.763], [9.03, 6.96, 20.086], [5.613, 4.219, 22.405], [2.122, 2.781, 23.929], [9.155, 4.462, 20.218], [2.12, 8.031, 23.931], [5.449, 8.513, 16.478], [2.001, 9.719, 20.205], [5.588, 1.713, 20.065], [7.374, 8.35, 22.12], [8.924, 1.74, 19.444], [5.615, 5.587, 23.883], [9.15, 9.766, 20.255], [3.858, 0.37, 21.917], [1.379, 0.821, 14.873], [5.621, 9.461, 22.401], [5.612, 2.779, 23.929], [4.108, 1.442, 17.919], [3.871, 8.346, 22.112], [0.489, 1.929, 18.151], [3.865, 1.63, 23.498], [2.063, 3.213, 18.57], [3.867, 3.094, 22.104], [5.637, 9.681, 20.23], [7.369, 6.879, 23.506], [0.373, 8.35, 22.11], [0.374, 5.627, 21.918], [7.362, 3.099, 22.11], [0.351, 0.615, 19.72], [0.373, 6.883, 23.5], [2.122, 9.467, 22.403], [3.874, 5.623, 21.921], [5.673, 8.303, 18.558], [0.255, 9.686, 18.216], [1.969, 3.619, 16.575], [7.366, 1.633, 23.501], [9.125, 8.029, 23.932], [6.847, 0.286, 15.166], [9.413, 2.531, 16.203], [3.838, 9.317, 18.472], [5.385, 0.851, 16.333], [4.056, 7.418, 14.101], [8.94, 4.439, 13.441], [4.184, 6.985, 16.06], [0.477, 6.133, 13.025], [7.438, 9.484, 18.356], [3.997, 0.07, 15.075], [3.888, 4.134, 18.456], [6.797, 1.399, 17.805], [6.95, 0.526, 10.727], [0.758, 2.58, 15.499], [7.346, 6.872, 18.05], [3.939, 5.091, 15.432], [8.807, 0.163, 16.381], [6.981, 6.527, 15.256], [7.187, 5.652, 12.876], [0.717, 5.925, 16.019], [6.31, 8.755, 14.152], [0.415, 4.492, 18.353]]}, "structure_after_r2SCAN": {"cell_angstrom": [10.5, 10.5, 29.0], "elements": "Si Si O O O Si O Si Si O O Si O O Si O O O O O O Si O O Si Si Si Si O O O Si O O O O Si O Si O O O O O Si O O O Si O O Si O Si O O Si O O O Si O Si O O O O O Si O Si O O O O Hf O Hf O Hf O O Hf O Hf Hf O O Hf O O O Hf O Hf O Hf O O O Hf O Hf O Hf Hf O Hf O O O O O O O O O O O O Hf O O O O Hf Hf O O Hf O O O Hf Hf Hf O Hf O O Hf O O O O Sn O O Sn O O O O O Sn Sn O O Sr O Sr Sr Sr O", "tags": "01101100010001111011011010111101100111011111110010010011101000001100010021211111222212222112121221111122111221211121212122121212122221222111221111111111111111111111", "positions_angstrom": [[5.265, 9.789, 6.124], [7.515, 5.792, 9.142], [8.966, 7.538, 16.347], [4.364, 3.748, 6.528], [8.572, 5.305, 10.295], [0.814, 7.008, 11.898], [2.082, 4.79, 7.179], [4.171, 7.804, 8.137], [0.012, 1.104, 6.85], [5.188, 0.91, 11.434], [4.382, 6.175, 7.856], [0.307, 8.926, 5.859], [2.952, 1.602, 7.333], [8.628, 10.245, 11.509], [8.941, 8.616, 11.32], [5.373, 2.556, 15.975], [8.983, 4.861, 16.602], [5.263, 8.869, 7.501], [0.074, 3.899, 11.326], [7.841, 7.768, 12.11], [6.665, 4.502, 8.649], [5.607, 7.977, 10.442], [1.793, 2.933, 9.046], [0.81, 10.486, 5.962], [2.954, 0.634, 14.143], [8.231, 9.89, 6.096], [3.772, 6.859, 12.542], [8.035, 6.152, 16.374], [3.334, 2.212, 14.344], [2.899, 0.322, 12.536], [0.596, 0.721, 8.349], [4.447, 3.822, 11.978], [0.87, 3.542, 13.918], [3.448, 6.298, 5.488], [4.139, 8.991, 5.197], [6.38, 9.312, 10.071], [3.579, 1.131, 11.317], [7.457, 2.159, 9.902], [2.056, 1.378, 8.666], [2.385, 7.227, 16.49], [9.146, 8.29, 9.706], [2.355, 7.451, 12.086], [6.419, 6.71, 9.878], [5.089, 7.674, 11.946], [10.18, 4.954, 10.177], [3.353, 2.74, 11.528], [1.498, 8.148, 5.068], [10.365, 4.466, 8.655], [10.363, 4.296, 12.913], [6.758, 9.815, 5.437], [2.825, 8.132, 7.278], [6.265, 3.193, 9.492], [8.307, 6.558, 7.948], [2.994, 7.885, 5.671], [4.146, 8.029, 9.7], [2.883, 0.702, 9.895], [4.425, 3.31, 14.892], [8.932, 0.849, 6.487], [10.419, 8.344, 11.976], [9.318, 9.075, 5.17], [3.603, 5.219, 6.748], [0.397, 2.699, 6.74], [4.455, 2.186, 7.135], [5.073, 0.924, 6.298], [5.652, 3.804, 10.876], [0.574, 6.284, 10.452], [5.297, 2.321, 8.534], [10.45, 8.149, 7.277], [1.056, 3.74, 7.849], [3.857, 5.329, 11.997], [9.045, 8.014, 8.107], [8.076, 9.159, 7.529], [2.152, 5.09, 23.742], [2.318, 6.456, 19.652], [9.148, 5.09, 23.739], [9.166, 7.854, 18.526], [5.747, 6.465, 19.99], [4.006, 5.246, 19.659], [0.328, 6.688, 18.187], [7.346, 0.067, 19.626], [9.141, 2.28, 23.798], [2.147, -0.161, 23.748], [0.399, 1.131, 23.376], [0.403, -0.122, 21.793], [9.241, 2.913, 17.992], [9.154, 8.969, 22.279], [9.153, -0.159, 23.75], [0.398, 2.604, 21.99], [3.9, 6.379, 23.374], [4.539, 6.168, 17.903], [7.334, 3.628, 18.273], [5.649, 7.529, 23.802], [7.398, 5.172, 19.693], [5.645, -0.161, 23.735], [1.985, 7.963, 18.347], [7.408, -0.128, 21.792], [2.151, 3.717, 22.271], [2.095, 3.99, 20.142], [2.27, 1.198, 19.78], [5.201, 3.608, 13.412], [5.612, 2.572, 18.44], [5.675, 3.925, 20.136], [9.145, 3.715, 22.273], [7.386, 5.126, 21.792], [0.395, 5.347, 19.735], [3.896, -0.052, 19.646], [9.049, 6.481, 19.965], [5.643, 3.719, 22.275], [2.152, 2.282, 23.799], [9.188, 3.975, 20.068], [2.15, 7.532, 23.8], [5.451, 8.153, 16.41], [2.002, 9.236, 20.086], [5.616, 1.24, 19.953], [7.404, 7.85, 21.99], [8.961, 1.268, 19.36], [5.645, 5.087, 23.753], [9.182, 9.279, 20.128], [3.888, -0.13, 21.787], [1.429, 0.472, 14.728], [5.65, 8.961, 22.271], [5.642, 2.28, 23.799], [4.173, 0.961, 17.785], [3.901, 7.846, 21.982], [0.493, 1.472, 18.034], [3.895, 1.13, 23.368], [2.08, 2.74, 18.446], [3.897, 2.594, 21.974], [5.688, 9.211, 20.104], [7.399, 6.379, 23.376], [0.403, 7.85, 21.98], [0.404, 5.127, 21.787], [7.392, 2.6, 21.98], [0.369, 0.142, 19.6], [0.403, 6.383, 23.37], [2.151, 8.968, 22.273], [3.904, 5.123, 21.79], [5.72, 7.857, 18.464], [0.27, 9.235, 18.083], [2.014, 3.143, 16.453], [7.395, 1.133, 23.37], [9.155, 7.53, 23.802], [6.912, -0.054, 15.04], [9.435, 2.089, 16.078], [3.858, 8.82, 18.413], [5.443, 0.478, 16.203], [4.109, 7.11, 14.067], [8.87, 4.154, 13.335], [4.207, 6.606, 15.992], [0.406, 5.902, 13.04], [7.476, 9.046, 18.224], [4.072, -0.25, 14.881], [3.909, 3.655, 18.347], [6.858, 0.989, 17.686], [6.99, 0.492, 10.8], [0.751, 2.202, 15.362], [7.382, 6.433, 17.934], [3.878, 4.734, 15.364], [8.882, -0.295, 16.251], [6.954, 6.14, 15.173], [7.141, 5.413, 12.807], [0.743, 5.524, 15.953], [6.319, 8.423, 14.119], [0.434, 4.035, 18.204]]}, "run_times": ["melt and quench of 2 cells with the learned potential PET-MAD, 64 runs (164 atoms): 2,154 to 6,388 s each on 4 vCPUs (AMD EPYC, Intel Xeon).", "r²SCAN relaxation, 127 runs (164 atoms): 113 to 1,072 s each on 16 vCPUs (AMD EPYC, Intel Xeon).", "HSE06 single point, 3 runs (164 atoms): 432 to 1,224 s each on 16 vCPUs (AMD EPYC, Intel Xeon)."]}